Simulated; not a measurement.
{"formula": "Cs2SnBr6", "space_group": "Fm-3m", "property": "the gap and the moments in a hybrid functional", "method": {"name": "a hybrid functional, starting from the crystal as relaxed in r²SCAN+rVV10", "program": "dft", "settings": {"hybrid": "B3LYP"}, "run_in": "B3LYP", "as_run": ["The DFT code calculated the crystal as relaxed in r²SCAN+rVV10, with no atom moved, in B3LYP, which has 20% exact exchange at every range, with parameters fitted to molecules."], "in_general": "Bands and any moments are made self-consistent in the hybrid from the ground state's magnetic order, with atoms held and without spin–orbit coupling. The less a crystal screens, the more exact exchange it needs. In our tests against 125 nonmagnetic solids' measured gaps, HSE06 was mostly nearer where PBE0 gave under 5 eV, which averaged 0.5 too wide. PBE0 was nearer above. Beyond 6.5 eV both fell short. The DFT code gives the levels and the moments, and our own scripts find the band edges among them."}, "notes": ["The DFT code calculated the crystal as relaxed in r²SCAN+rVV10, with no atom moved, in B3LYP, which has 20% exact exchange at every range, with parameters fitted to molecules."], "structure": {"cell": {"a": 10.778}, "sites": [["Cs", "8c", 0.25, 0.25, 0.25], ["Sn", "4a", 0, 0, 0], ["Br", "24e", 0.2434, 0, 0]], "relaxed_in": "r²SCAN+rVV10", "starting_structure": "a calculated one from the Materials Project"}, "values": {"band_gap_by_B3LYP_in_eV": 2.61}, "notes_on_the_results": {"notes": ["Band gap (B3LYP): 2.61 eV, direct, at Γ. r²SCAN+rVV10's own gap is 1.66 eV, and direct."]}, "run_times": {"this_calculation": ["B3LYP single point with band energies (9 atoms, 3×3×3 k-mesh, bands at 3 k-points): 11 s on 16 vCPUs (AMD EPYC)."]}}